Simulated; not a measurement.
{"series": "Ions by the loss of X from Ti(NH2)X, in the gas", "what_changes": "the ligand X", "about": "These values are gathered from the members' own records, and the series may have further members that aren't given here. A pair of members is compared in the methods that have both. The methods disagree on it if two put it in opposite orders, each by more than any stated margin, and it's otherwise too close to tell if one is within that margin. Signs are counted likewise. A percentage is null where the mean size is within the margin. Agreement between methods doesn't show that they're right.", "quantities": [{"quantity": "the threshold at 0 K of dissociative attachment, with the electron on what is lost, in eV", "methods_and_checks": ["A threshold is the least energy that an electron has to bring for the parts at rest, with no barrier or resonance calculated, and a negative one means that the step gives out energy. Single points in PySCF, in a triple-zeta basis with diffuse functions (quadruple zeta for CCSD(T)), on ωB97X-D3(BJ) structures, with a shared spin–orbit shift and, unless the value is vertical, zero-point energy. A member may never have been made. Each ion has the lowest form that any start reached. Other isomers weren't searched for, and may lie lower. Thresholds of attachment aren't checked against measurements."], "members": [{"member": "e⁻ + TiCp(NH2) → Ti(NH2) + Cp⁻ (X = Cp)", "ωB97M-V": 2.61, "PBE0-D3(BJ)": 2.56, "r²SCAN-D4": 2.55, "B2GP-PLYP-D3(BJ)": 2.68, "CCSD(T)": 2.87}, {"member": "e⁻ + TiF(NH2) → Ti(NH2) + F⁻ (X = F)", "ωB97M-V": 3.14, "PBE0-D3(BJ)": 3.11, "r²SCAN-D4": 3.24, "B2GP-PLYP-D3(BJ)": 3.16, "CCSD(T)": 3.29}, {"member": "e⁻ + TiCl(NH2) → Ti(NH2) + Cl⁻ (X = Cl)", "ωB97M-V": 1.5, "PBE0-D3(BJ)": 1.47, "r²SCAN-D4": 1.52, "B2GP-PLYP-D3(BJ)": 1.59, "CCSD(T)": 1.65}, {"member": "e⁻ + Ti(NH2)2 → Ti(NH2) + NH2⁻ (X = NH2, amido)", "ωB97M-V": 3.36, "PBE0-D3(BJ)": 3.39, "r²SCAN-D4": 3.43, "B2GP-PLYP-D3(BJ)": 3.42, "CCSD(T)": 3.48}, {"member": "e⁻ + Ti(NH2)(NMe2) → Ti(NH2) + NMe2⁻ (X = NMe2, dimethylamido)", "note": "Ti(NH2)(NMe2) keeps 1 imaginary mode, of up to 124i cm⁻¹, which pushing the atoms that way didn't remove.", "ωB97M-V": 3.0, "PBE0-D3(BJ)": 3.04, "r²SCAN-D4": 3.09, "B2GP-PLYP-D3(BJ)": 3.15, "CCSD(T)": 3.3}], "agreement": {"margin": 0.05, "all methods": {"on_each_member's_sign": {"agree": 5, "disagree": 0}, "on_each_pair's_order": {"agree": 9, "disagree": 0, "too_close_to_tell": 1}}, "PBE0-D3(BJ) against ωB97M-V": {"on_each_member's_sign": {"agree": 5, "disagree": 0}, "on_each_pair's_order": {"agree": 10, "disagree": 0}, "mean_difference": -0.008, "mean_absolute_difference_as_percent_of_the_mean_size": 1.3, "mean_absolute_difference_in_changes_between_members_as_percent_of_their_mean_size": 5.6}, "r²SCAN-D4 against ωB97M-V": {"on_each_member's_sign": {"agree": 5, "disagree": 0}, "on_each_pair's_order": {"agree": 10, "disagree": 0}, "mean_difference": 0.044, "mean_absolute_difference_as_percent_of_the_mean_size": 2.5, "mean_absolute_difference_in_changes_between_members_as_percent_of_their_mean_size": 9.2}, "B2GP-PLYP-D3(BJ) against ωB97M-V": {"on_each_member's_sign": {"agree": 5, "disagree": 0}, "on_each_pair's_order": {"agree": 9, "disagree": 0, "too_close_to_tell": 1}, "mean_difference": 0.078, "mean_absolute_difference_as_percent_of_the_mean_size": 2.9, "mean_absolute_difference_in_changes_between_members_as_percent_of_their_mean_size": 6.8}, "CCSD(T) against ωB97M-V": {"on_each_member's_sign": {"agree": 5, "disagree": 0}, "on_each_pair's_order": {"agree": 9, "disagree": 0, "too_close_to_tell": 1}, "mean_difference": 0.196, "mean_absolute_difference_as_percent_of_the_mean_size": 7.2, "mean_absolute_difference_in_changes_between_members_as_percent_of_their_mean_size": 11.1}}}, {"quantity": "the threshold at 0 K of dissociative ionisation, in eV", "methods_and_checks": ["A threshold is the least energy that an electron has to bring for the parts at rest, with no barrier or resonance calculated, and a negative one means that the step gives out energy. Single points in PySCF, in a triple-zeta basis with diffuse functions (quadruple zeta for CCSD(T)), on ωB97X-D3(BJ) structures, with a shared spin–orbit shift and, unless the value is vertical, zero-point energy. A member may never have been made. Each ion has the lowest form that any start reached. Other isomers weren't searched for, and may lie lower. The check that follows covers only the members that are marked as within it. On 16 measured thresholds of dissociative ionisation (of halomethanes, three hydrides and three carbonyls), ωB97M-V is off by a mean of 0.25 eV (2.1%), which passes the limit of 3% that was set beforehand, as do its trends."], "members": [{"member": "e⁻ + TiCp(NH2) → Ti(NH2)⁺ + Cp + 2 e⁻ (X = Cp)", "note": "ωB97M-V is 0.42 eV from CCSD(T) for this value, so the main value is unsure.", "ωB97M-V": 10.55, "PBE0-D3(BJ)": 10.6, "r²SCAN-D4": 10.64, "B2GP-PLYP-D3(BJ)": 10.73, "CCSD(T)": 10.97}, {"member": "e⁻ + TiF(NH2) → Ti(NH2)⁺ + F + 2 e⁻ (X = F)", "ωB97M-V": 12.63, "PBE0-D3(BJ)": 12.63, "r²SCAN-D4": 12.92, "B2GP-PLYP-D3(BJ)": 12.73, "CCSD(T)": 12.93}, {"member": "e⁻ + TiCl(NH2) → Ti(NH2)⁺ + Cl + 2 e⁻ (X = Cl)", "ωB97M-V": 11.25, "PBE0-D3(BJ)": 11.29, "r²SCAN-D4": 11.49, "B2GP-PLYP-D3(BJ)": 11.32, "CCSD(T)": 11.46}, {"member": "e⁻ + Ti(NH2)2 → Ti(NH2)⁺ + NH2 + 2 e⁻ (X = NH2, amido)", "ωB97M-V": 10.19, "PBE0-D3(BJ)": 10.23, "r²SCAN-D4": 10.36, "B2GP-PLYP-D3(BJ)": 10.28, "CCSD(T)": 10.49}, {"member": "e⁻ + Ti(NH2)(NMe2) → Ti(NH2)⁺ + NMe2 + 2 e⁻ (X = NMe2, dimethylamido)", "note": "ωB97M-V is 0.47 eV from CCSD(T) for this value, so the main value is unsure. Ti(NH2)(NMe2) keeps 1 imaginary mode, of up to 124i cm⁻¹, which pushing the atoms that way didn't remove.", "ωB97M-V": 9.62, "PBE0-D3(BJ)": 9.73, "r²SCAN-D4": 9.89, "B2GP-PLYP-D3(BJ)": 9.83, "CCSD(T)": 10.1}], "agreement": {"margin": 0.05, "all methods": {"on_each_member's_sign": {"agree": 5, "disagree": 0}, "on_each_pair's_order": {"agree": 10, "disagree": 0}}, "PBE0-D3(BJ) against ωB97M-V": {"on_each_member's_sign": {"agree": 5, "disagree": 0}, "on_each_pair's_order": {"agree": 10, "disagree": 0}, "mean_difference": 0.048, "mean_absolute_difference_as_percent_of_the_mean_size": 0.4, "mean_absolute_difference_in_changes_between_members_as_percent_of_their_mean_size": 3.2}, "r²SCAN-D4 against ωB97M-V": {"on_each_member's_sign": {"agree": 5, "disagree": 0}, "on_each_pair's_order": {"agree": 10, "disagree": 0}, "mean_difference": 0.212, "mean_absolute_difference_as_percent_of_the_mean_size": 2.0, "mean_absolute_difference_in_changes_between_members_as_percent_of_their_mean_size": 7.1}, "B2GP-PLYP-D3(BJ) against ωB97M-V": {"on_each_member's_sign": {"agree": 5, "disagree": 0}, "on_each_pair's_order": {"agree": 10, "disagree": 0}, "mean_difference": 0.13, "mean_absolute_difference_as_percent_of_the_mean_size": 1.2, "mean_absolute_difference_in_changes_between_members_as_percent_of_their_mean_size": 5.2}, "CCSD(T) against ωB97M-V": {"on_each_member's_sign": {"agree": 5, "disagree": 0}, "on_each_pair's_order": {"agree": 10, "disagree": 0}, "mean_difference": 0.342, "mean_absolute_difference_as_percent_of_the_mean_size": 3.2, "mean_absolute_difference_in_changes_between_members_as_percent_of_their_mean_size": 9.3}}}, {"quantity": "the threshold at 0 K of dissociative attachment, with the electron on what remains, in eV", "methods_and_checks": ["A threshold is the least energy that an electron has to bring for the parts at rest, with no barrier or resonance calculated, and a negative one means that the step gives out energy. Single points in PySCF, in a triple-zeta basis with diffuse functions (quadruple zeta for CCSD(T)), on ωB97X-D3(BJ) structures, with a shared spin–orbit shift and, unless the value is vertical, zero-point energy. A member may never have been made. Each ion has the lowest form that any start reached. Other isomers weren't searched for, and may lie lower. Thresholds of attachment aren't checked against measurements."], "members": [{"member": "e⁻ + TiCp(NH2) → Ti(NH2)⁻ + Cp (X = Cp)", "ωB97M-V": 3.66, "PBE0-D3(BJ)": 3.74, "r²SCAN-D4": 3.77, "B2GP-PLYP-D3(BJ)": 3.84, "CCSD(T)": 3.83}, {"member": "e⁻ + TiF(NH2) → Ti(NH2)⁻ + F (X = F)", "ωB97M-V": 5.75, "PBE0-D3(BJ)": 5.77, "r²SCAN-D4": 6.05, "B2GP-PLYP-D3(BJ)": 5.84, "CCSD(T)": 5.78}, {"member": "e⁻ + TiCl(NH2) → Ti(NH2)⁻ + Cl (X = Cl)", "ωB97M-V": 4.36, "PBE0-D3(BJ)": 4.44, "r²SCAN-D4": 4.61, "B2GP-PLYP-D3(BJ)": 4.42, "CCSD(T)": 4.31}, {"member": "e⁻ + Ti(NH2)2 → Ti(NH2)⁻ + NH2 (X = NH2, amido)", "ωB97M-V": 3.31, "PBE0-D3(BJ)": 3.37, "r²SCAN-D4": 3.49, "B2GP-PLYP-D3(BJ)": 3.39, "CCSD(T)": 3.35}, {"member": "e⁻ + Ti(NH2)(NMe2) → Ti(NH2)⁻ + NMe2 (X = NMe2, dimethylamido)", "note": "Ti(NH2)(NMe2) keeps 1 imaginary mode, of up to 124i cm⁻¹, which pushing the atoms that way didn't remove.", "ωB97M-V": 2.74, "PBE0-D3(BJ)": 2.88, "r²SCAN-D4": 3.01, "B2GP-PLYP-D3(BJ)": 2.94, "CCSD(T)": 2.95}], "agreement": {"margin": 0.05, "all methods": {"on_each_member's_sign": {"agree": 5, "disagree": 0}, "on_each_pair's_order": {"agree": 10, "disagree": 0}}, "PBE0-D3(BJ) against ωB97M-V": {"on_each_member's_sign": {"agree": 5, "disagree": 0}, "on_each_pair's_order": {"agree": 10, "disagree": 0}, "mean_difference": 0.076, "mean_absolute_difference_as_percent_of_the_mean_size": 1.9, "mean_absolute_difference_in_changes_between_members_as_percent_of_their_mean_size": 3.7}, "r²SCAN-D4 against ωB97M-V": {"on_each_member's_sign": {"agree": 5, "disagree": 0}, "on_each_pair's_order": {"agree": 10, "disagree": 0}, "mean_difference": 0.222, "mean_absolute_difference_as_percent_of_the_mean_size": 5.6, "mean_absolute_difference_in_changes_between_members_as_percent_of_their_mean_size": 6.6}, "B2GP-PLYP-D3(BJ) against ωB97M-V": {"on_each_member's_sign": {"agree": 5, "disagree": 0}, "on_each_pair's_order": {"agree": 10, "disagree": 0}, "mean_difference": 0.122, "mean_absolute_difference_as_percent_of_the_mean_size": 3.1, "mean_absolute_difference_in_changes_between_members_as_percent_of_their_mean_size": 5.4}, "CCSD(T) against ωB97M-V": {"on_each_member's_sign": {"agree": 5, "disagree": 0}, "on_each_pair's_order": {"agree": 10, "disagree": 0}, "mean_difference": 0.08, "mean_absolute_difference_as_percent_of_the_mean_size": 2.5, "mean_absolute_difference_in_changes_between_members_as_percent_of_their_mean_size": 9.3}}}]}